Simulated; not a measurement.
{"formula": "SrLa5Zn6", "space_group": "Cmmm", "property": "magnetic ground state among collinear orders", "method": {"name": "r²SCAN", "program": "dft", "known_error": "On metals with no moment on V to Ni or in an f shell in our tests, it told rightly whether a magnet has a net moment or is an antiferromagnet in 4 of 7, gave moments to 7 of 18 that have no magnetic order, and made weak magnets' moments several times too large. Its competing phases and elements may have used any of our builds. Put on one zero, their energies agreed within 0.13 meV per atom in nine of ten, but about one magnetic run in fifty ended in another state."}, "notes": ["The moments are spins alone, and a site's is that within a sphere whose radius is about 0.4 of its atom's shortest bond.", "A label such as La1 counts that element's sites, in the structure's order.", "The polarisation is averaged over about 0.1 eV."], "caution": "Some of these results are doubtful; see the notes after them.", "values": {"magnetic_order": "ferromagnetic", "kind_of_order_is_decided_in_this_method": false, "net_moment_μB_per_formula_unit": 0.85, "magnetisation_T": 0.031, "site_moments_μB": {"La1": 0.1, "La3": 0.11}, "spin_polarisation_at_fermi_level_percent": 8, "list_of_orders": [{"order": "parallel spins", "energy_meV_per_magnetic_atom": 0}, {"order": "no moments", "energy_meV_per_magnetic_atom": 3.0}]}, "structure": {"cell": {"a": 5.342, "b": 16.015, "c": 7.529}, "sites": [["Sr", "2a", 0, 0, 0], ["La", "2d", 0, 0, 0.5], ["La", "4i", 0, 0.3362, 0], ["La", "4j", 0, 0.3322, 0.5], ["Zn", "4l", 0, 0.5, 0.2613], ["Zn", "8n", 0, 0.1706, 0.2501]], "relaxed_in": "r²SCAN", "starting_structure": "a calculated one from the Alexandria database"}, "ground_state": {"method": "r²SCAN", "program": "dft", "energy_above_hull_meV_per_atom": 22}, "notes_on_the_results": {"notes": ["By their coarse meshes of k-points, the list's energies can be several meV off.", "The magnetic order is undecided, since the lowest states are too close to rank with confidence. One of them has no moments, and the values are for another. DFT often gives a metal weak moments that the real one lacks, so this one's may not be real.", "This is the lowest state found from seven collinear starts. The list's distances and energies, per magnetic atom, are from rougher runs with fewer k-points, on the structure relaxed from parallel spins. With the full k-points, and relaxed only where that promised a gain, the best other state lies 3.4 meV per magnetic atom higher. The atoms that count as magnetic here are 3/5 of the La."]}}